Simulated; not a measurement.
{"material": "amorphous Hf₆₀Y₃₀Al₁₀ oxynitride with 50% N", "nominal_atomic_percent": {"Al": 4.1, "Hf": 24.59, "N": 29.51, "O": 29.51, "Y": 12.3}, "how_its_cells_were_made": "The learned potential PET-MAD-S 1.6 cooled 6 melts of about 101 atoms (starting temperature 4400 to 4500 K) at 97 to 99 K/ps, with its pressure corrected to DFT's, to 45% of their starting temperature, and then to 300 K in a few ps. VASP, in r²SCAN+rVV10 without spin, then relaxed each glass's atoms and volume at 0 K. Springs kept the hot anions from pairing. So fast a quench leaves more disorder than a real glass has, and the composition may really crystallise or unmix.", "cell": "Number 6 of 6. One cell's values scatter about the glass's.", "atoms_in_the_cell": {"Al": 4, "Hf": 25, "N": 30, "O": 29, "Y": 12}, "structure": {"method": "A learned potential's quench, last relaxed in r²SCAN+rVV10 by our DFT code.", "cubic_cell_side_angstrom": 11.012, "positions_angstrom": {"Al": [[4.7, 4.77, 5.44], [8.44, 2.64, 5.04], [3.28, 7.74, 5.82], [9.48, 3.45, 10.04]], "Hf": [[8.63, 6.67, 9.05], [10.43, 0.13, 5.21], [2.72, 10.04, 3.56], [6.2, 6.43, 0.1], [3.23, 10.82, 10.53], [7.12, 1.05, 7.05], [10.79, 9.37, 2.59], [3.77, 7.57, 9.0], [1.54, 1.48, 2.08], [8.42, 8.69, 0.8], [8.64, 1.16, 1.95], [7.17, 3.88, 1.56], [2.55, 4.91, 7.3], [4.87, 10.17, 5.71], [7.75, 9.98, 4.73], [6.55, 7.52, 6.65], [5.12, 1.91, 3.47], [1.75, 5.26, 10.46], [10.19, 6.22, 1.31], [0.55, 8.46, 10.03], [10.72, 8.05, 6.92], [4.13, 2.18, 7.78], [6.65, 1.39, 10.44], [1.92, 10.21, 7.52], [2.87, 7.8, 1.26]], "N": [[2.48, 9.11, 9.61], [2.27, 6.33, 8.73], [6.14, 4.45, 10.78], [5.75, 1.99, 1.43], [0.81, 0.04, 3.57], [2.31, 1.51, 0.2], [10.5, 9.63, 0.48], [7.9, 2.55, 3.23], [6.42, 6.87, 8.81], [6.74, 9.85, 6.65], [7.58, 0.45, 8.89], [8.77, 4.64, 8.79], [8.49, 0.75, 5.61], [3.39, 9.81, 1.45], [4.27, 3.68, 4.06], [4.27, 7.1, 10.9], [4.41, 4.12, 7.12], [9.48, 7.77, 2.43], [4.09, 8.7, 4.45], [3.34, 1.05, 3.17], [10.01, 9.1, 5.22], [5.56, 2.36, 9.06], [1.03, 6.93, 0.47], [6.02, 10.85, 3.97], [1.33, 3.36, 7.02], [8.47, 6.76, 0.11], [2.89, 0.71, 8.57], [5.95, 6.04, 5.52], [4.46, 8.47, 7.18], [0.05, 9.68, 8.34]], "O": [[10.14, 2.0, 9.23], [7.67, 10.82, 0.69], [10.38, 2.38, 5.08], [5.16, 1.24, 6.32], [0.69, 0.58, 6.63], [10.89, 6.16, 6.16], [0.1, 4.18, 10.46], [2.87, 3.75, 9.34], [8.6, 7.32, 7.01], [10.49, 1.8, 1.79], [3.69, 6.68, 2.62], [8.36, 8.94, 9.71], [3.07, 5.95, 5.52], [9.05, 10.59, 3.11], [6.52, 5.66, 2.1], [1.71, 8.4, 6.41], [1.53, 8.48, 2.88], [9.01, 4.51, 4.9], [8.3, 2.48, 0.13], [1.41, 3.07, 3.3], [10.59, 7.12, 8.87], [2.91, 10.87, 5.69], [2.71, 4.54, 1.06], [6.5, 8.37, 1.49], [7.61, 3.02, 6.63], [5.26, 10.74, 10.45], [9.12, 4.5, 1.5], [7.4, 8.0, 4.61], [0.13, 5.6, 3.04]], "Y": [[6.46, 9.51, 8.95], [5.68, 7.11, 3.49], [9.33, 6.72, 4.54], [1.26, 2.23, 9.16], [4.15, 3.23, 0.13], [6.48, 4.39, 8.33], [5.57, 10.34, 1.75], [10.27, 3.63, 3.2], [1.86, 1.96, 5.23], [2.47, 5.03, 3.25], [9.6, 10.89, 9.58], [10.12, 4.19, 6.83]]}}, "density": {"method": "The volume that VASP's r²SCAN+rVV10 gave after the learned potential's quench.", "known_error": "It was 4% from the measured density (root mean square) in 45 oxide glasses and dense films.", "g_per_cm3": 8.11}, "thermal_conductivity": {"method": "Calculated by the harmonic theory of Allen and Feldman, in r²SCAN+rVV10 without spin, by our plane-wave PAW DFT code. That relaxed the cell's atoms again at its volume, to 0.003 eV/Å, and found its force constants by perturbation theory, at 500 eV and Γ. They were interpolated to 4×4×4 wavevectors, with the long-ranged forces of the Born charges. A mode's diffusivity sums its couplings to the others by the heat flux, and we gave that sum's delta function a Gaussian's standard deviation of 1.1 meV, which is four spacings of the lower half of the modes. The modes have Bose–Einstein statistics, and the structure is frozen at every temperature. Anharmonicity, the long free paths of sound waves, any electrons' heat and a film's interfaces are left out.", "known_error": "It usually reads low, and it failed its check on films. For about 55 bulk oxide glasses at room temperature, it gave a median 0.8 of the measured value, and 0.65 to 1.1 for eight in ten. About a quarter of those were measured as diffusivities, which we multiplied by our own heat capacities. For 19 oxide and nitride films the median was 0.8 too, but that range was 0.5 to 1.6, and it predicted the changes between one laboratory's films no better than assuming none. In–Zn and In–Ga–Zn oxides read 0.45 to 0.75, and no oxide of Hf or Zr could be checked. Other temperatures are nearly unchecked, and the cold values can be much lower still, as Si₃N₄'s was at 100 K.", "cautions": ["Some of these results are doubtful; see the notes after them."], "at_300_k_w_per_m_k": 0.811, "along_x_y_and_z_at_300_k_w_per_m_k": [0.851, 0.827, 0.753], "by_temperature_w_per_m_k": {"100 K": 0.428, "150 K": 0.57, "200 K": 0.677, "250 K": 0.754, "300 K": 0.811, "400 K": 0.881, "500 K": 0.92, "600 K": 0.943}, "notes_on_the_results": {"cautions": ["In this cell, the Bragg reflections are near or over our limit for a glass, so there may be some crystalline order."]}}, "dielectric_response": {"method": "Perturbation theory in r²SCAN+rVV10 by our DFT code, on a shifted 2×2×2 mesh, with the ions' part from the harmonic modes at Γ. One soft mode can dominate that part in a cell.", "known_error": "These weren't themselves checked against measurements. In 356 oxide cells both constants were a median 2% above those of a method in VASP, whose static constant erred by about 25% against measured oxides. That one was 1.6 to 1.8 times too high for five of nine films with much La or Zr, and only 0.4 to 0.6 of the four highest measured constants, those of Nb₂O₅, SrTa₂O₆, LaLuO₃ and a bismuth borate.", "electronic_dielectric_constant": 5.61, "static_dielectric_constant": 23.3, "mean_born_charges_e": {"Al": 2.97, "Hf": 4.58, "N": -3.21, "O": -2.65, "Y": 3.9}}, "run_times": ["r²SCAN+rVV10 relaxation, perturbation theory with a field and Allen–Feldman sums in our DFT code (100 atoms): 867 s on 16 vCPUs (AMD EPYC)."]}